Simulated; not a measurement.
{"material": "AlN with Lu on 16.7% of the cation sites, as a (0001) film at -2% biaxial strain", "wanted": "its permittivity, stiffness and piezoelectric constants", "series": ["AlN with 8 X on cation sites, in a cell of 48 formula units, as a film at -2% strain: the element X changes", "AlN with n Lu on cation sites, in a cell of 48 formula units, as a film at -2% strain: the number n changes", "AlN with 8 Lu on cation sites, in a cell of 48 formula units, as a film: the strain changes"], "method": "Plane-wave PAW DFT in our DFT code, at 0 K, in a neutral periodic cell of 48 formula units, Al40Lu8N48, with a smooth cutoff centred at 570 eV (510 in HSE06). Structures were searched with the learned potential PET-MAD, and relaxed on the forces of r²SCAN+rVV10. The cations are in one fixed quasi-random arrangement. The film is a bulk cell with no surfaces, whose plane is held at this strain from the same composition's stress-free wurtzite phase (positive is tensile). Its height is free. Values in r²SCAN, PBEsol and LDA are each relaxed again in that functional, on its own lattice. Gaps are between the last filled and the first empty level on four k-points that include Γ, after a search for lower electronic states, and HSE06's are on the r²SCAN+rVV10 structures. Optical permittivities and Born charges are by perturbation theory, on k-points that our DFT code refines. The ions' harmonic response, the stiffness and the Berry phases are by finite differences on the k-point (¼, ¼, ¼).", "definitions": "Permittivities are relative and at fixed strain, stiffnesses are at fixed field, and piezoelectric constants are the proper ones. All are those of one domain, with no part from moving walls, hopping defects or a change of phase. Axis 3 is c, from a cation to the anion that it bonds along c, and the tensors are averaged about it. d33f = e33/C33 and e31f = e31 − e33·C13/C33 are a clamped film's, kt² = e33²/(e33² + ε₀·ε33·C33), and the sound speed is the longitudinal one at open circuit. Stiffnesses are the slopes of the stress in the strained state, and C13 is that of σ3. The effective polar frequency is that at which one vibration with all the Born charges' strength would give the ions' part of the permittivity. The shifts are means along axis 3, for a field or a strain along it, and linearity is tested only there. Coordinations are Hoppe's effective ones.", "known_errors": ["Mean errors of r²SCAN+rVV10 against measurements at room temperature, with marks that were set beforehand: undoped wurtzites' stiffness, 5% on 15 values (mark 10%); undoped wurtzites' piezoelectric constants, 17% on 6 values (mark 20%); undoped wurtzites' static permittivity, 8% on 5 values (mark 15%); AlScN's stiffness, 5% on 14 values (mark 10%) and 8% on 6 changes with doping (mark 50%); AlScN's piezoelectric constants e, 10% on 11 values (mark 20%) and 22% on 2 changes with doping (mark 50%); AlScN's piezoelectric constants d, 13% on 7 values (mark 30%); d33 in wurtzite alloys other than AlScN, 57% on 4 values (mark 30%), which misses; their gain in d33, 37% on 6 changes with doping (mark 50%); AlN alloys' coupling, 36% on 7 values (mark 30%) and 65% on 2 changes with doping (mark 50%), which misses; AlN alloys' sound speed, 6% on 5 values (mark 7%) and 20% on 3 changes with doping (mark 50%); AlN alloys' static permittivity, 19% on 8 values (mark 20%); wurtzites' optical permittivity, 12% on 11 values (mark 10%) and 37% on 5 changes with doping (mark 50%), which misses.", "For AlN and its alloys alone, the sizes were off by these amounts: static permittivity −35 to +15% (9 values); constants e −13 to +24% (14 values); constants d −22 to +28% (9 values); coupling −4 to +94% (7 values); stiffness −16 to +14% (19 values); optical permittivity −6 to −3% (3 values).", "Most alloys' measured values are films' or resonators', and laboratories differ by up to about half, so that error may not all be the method's. Strained films, GaN's piezoelectric constants and hosts other than AlN, GaN and ZnO weren't checked against measurements.", "Against denser k-meshes, in three alloys, the semilocal permittivities, stiffnesses and e33 moved by 0.2% at most, and the shears' e by under 2%.", "In 8 polar cells VASP, along our DFT code's patterns of shifts, differed on average by 12.6% in the ions' part of ε33, 1.2% in e33 and 0.3% in C33.", "In 12 nitride alloys, the standard deviation between two or three quasi-random arrangements was 0 to 8% in e33, 1 to 12% in d33f and 0 to 5% in ε33."], "phases": {"wurtzite": {"static_permittivity_33": {"r²SCAN+rVV10": 10.05, "r²SCAN": 10.09, "PBEsol": 10.67, "LDA": 10.41}, "static_permittivity_11": {"r²SCAN+rVV10": 8.38, "r²SCAN": 8.39, "PBEsol": 8.91, "LDA": 8.73}, "optical_permittivity_33": {"r²SCAN+rVV10": 4.81, "r²SCAN": 4.79, "PBEsol": 5.25, "LDA": 5.17}, "optical_permittivity_11": {"r²SCAN+rVV10": 4.62, "r²SCAN": 4.6, "PBEsol": 5.03, "LDA": 4.97}, "e33_C_per_m2": {"r²SCAN+rVV10": 1.36, "r²SCAN": 1.31, "PBEsol": 1.41, "LDA": 1.47}, "e31_C_per_m2": {"r²SCAN+rVV10": -0.75, "r²SCAN": -0.73, "PBEsol": -0.76, "LDA": -0.78}, "e15_C_per_m2": {"r²SCAN+rVV10": -0.47, "r²SCAN": -0.46, "PBEsol": -0.49, "LDA": -0.5}, "d33f_pm_per_V": {"r²SCAN+rVV10": 4.02, "r²SCAN": 3.89, "PBEsol": 4.48, "LDA": 4.48}, "e31f_C_per_m2": {"r²SCAN+rVV10": -1.26, "r²SCAN": -1.21, "PBEsol": -1.32, "LDA": -1.38}, "thickness_coupling_kt2_percent": {"r²SCAN+rVV10": 5.8, "r²SCAN": 5.4, "PBEsol": 6.2, "LDA": 6.7}, "C33_GPa": {"r²SCAN+rVV10": 338, "r²SCAN": 337, "PBEsol": 314, "LDA": 328}, "C11_GPa": {"r²SCAN+rVV10": 360, "r²SCAN": 359, "PBEsol": 336, "LDA": 351}, "C12_GPa": {"r²SCAN+rVV10": 163, "r²SCAN": 160, "PBEsol": 156, "LDA": 165}, "C13_GPa": {"r²SCAN+rVV10": 128, "r²SCAN": 125, "PBEsol": 125, "LDA": 133}, "C44_GPa": {"r²SCAN+rVV10": 91, "r²SCAN": 92, "PBEsol": 83, "LDA": 86}, "sound_speed_along_c_km_per_s": {"r²SCAN+rVV10": 8.5, "r²SCAN": 8.49, "PBEsol": 8.23, "LDA": 8.34}, "gap_eV": {"r²SCAN+rVV10": 4.27, "r²SCAN": 4.29, "PBEsol": 3.61, "LDA": 3.85, "HSE06": 5.04}, "lattice_constants_A": {"r²SCAN+rVV10": [3.143, 5.129], "r²SCAN": [3.147, 5.137], "PBEsol": [3.15, 5.136], "LDA": [3.125, 5.093]}, "what_explains_them_in_r²SCAN+rVV10": {"c_over_a": 1.632, "mean_u": 0.3792, "least_and_most_buckling_of_a_column_A": [0.34, 0.72], "volume_per_cation_site_A3": 21.94, "density_g_per_cm3": 4.97, "by_element": {"Al": {"coordination": 4.0, "bond_A": 1.887, "bader_charge_e": 2.5, "born_charge_11_33_e": [2.57, 2.69], "shift_against_N_pm_per_MV_per_cm": 0.21, "shift_against_N_pm_per_percent_of_strain": 0.69}, "Lu": {"coordination": 4.0, "bond_A": 2.13, "bader_charge_e": 1.92, "born_charge_11_33_e": [2.88, 3.08], "shift_against_N_pm_per_MV_per_cm": 0.3, "shift_against_N_pm_per_percent_of_strain": 2.27}, "N": {"coordination": 3.8, "bond_A": 1.905, "bader_charge_e": -2.4, "born_charge_11_33_e": [-2.63, -2.76]}}, "mean_stress_in_the_plane_GPa": -8.0, "effective_polar_frequency_11_33_per_cm": [650, 577], "ions'_part_of_the_permittivity_33": {"linear": 5.24, "between fields of ±1 MV/cm": 5.24}, "with_the_ions_clamped": {"e33_C_per_m2": -0.59, "C33_GPa": 448}, "ions'_part_of_e33_C_per_m2": {"linear": 1.95, "between strains of ±0.5%": 1.95}}}}, "changes": {"from": "AlN with Lu on 16.7% of the cation sites, as a (0001) film at 0% biaxial strain", "the wurtzite phase's static permittivity along c": {"r²SCAN+rVV10": -0.63, "r²SCAN": -0.63, "PBEsol": -0.71, "LDA": -0.7, "methods_agree_on_the_sign": "yes"}, "the wurtzite phase's e33, in C/m²": {"r²SCAN+rVV10": -0.49, "r²SCAN": -0.49, "PBEsol": -0.52, "LDA": -0.54, "methods_agree_on_the_sign": "yes"}, "the wurtzite phase's d33 with its plane clamped, in pm/V": {"r²SCAN+rVV10": -2.35, "r²SCAN": -2.29, "PBEsol": -2.78, "LDA": -2.77, "methods_agree_on_the_sign": "yes"}, "the wurtzite phase's thickness coupling kt², in %": {"r²SCAN+rVV10": -5.3, "r²SCAN": -5.1, "PBEsol": -6.0, "LDA": -6.2, "methods_agree_on_the_sign": "yes"}, "the wurtzite phase's C33, in GPa": {"r²SCAN+rVV10": 47, "r²SCAN": 46, "PBEsol": 48, "LDA": 51, "methods_agree_on_the_sign": "yes"}}, "r²SCAN+rVV10_structure_of_the_wurtzite_phase": {"cell_A": [[9.429, 0.0, 0.0], [0.0, 10.887, 0.0], [0.0, 0.0, 10.258]], "fractional_positions": {"Al": "0.0021 0.0005 0.9990; 0.1631 0.2474 0.9980; 0.9980 0.1625 0.2473; 0.1617 0.4091 0.2461; 0.9937 0.0001 0.4995; 0.1567 0.2507 0.4971; 0.9974 0.1661 0.7489; 0.1612 0.4099 0.7530; 0.0066 0.5033 0.9949; 0.1588 0.7544 0.0036; 0.0030 0.6734 0.2484; 0.1591 0.9241 0.2465; 0.9952 0.5003 0.5068; 0.1553 0.7561 0.4997; 0.9963 0.6678 0.7493; 0.1571 0.9206 0.7538; 0.3289 0.9992 0.0000; 0.4992 0.2509 0.0052; 0.3296 0.1727 0.2446; 0.5072 0.4035 0.2482; 0.5057 0.2455 0.4934; 0.3290 0.1604 0.7525; 0.3295 0.4911 0.0133; 0.4994 0.7518 0.9986; 0.5026 0.9258 0.2534; 0.5078 0.7542 0.5088; 0.5004 0.9194 0.7505; 0.8338 0.2521 0.9934; 0.6705 0.1618 0.2550; 0.6741 0.9975 0.5006; 0.8336 0.2489 0.5058; 0.6681 0.1634 0.7433; 0.8393 0.4180 0.7518; 0.6664 0.5006 0.9983; 0.8420 0.7497 0.9953; 0.8401 0.9191 0.2538; 0.6749 0.4999 0.5106; 0.8354 0.7492 0.5067; 0.6744 0.6717 0.7514; 0.8393 0.9153 0.7464", "Lu": "0.3308 0.0042 0.4956; 0.5043 0.4033 0.7528; 0.3296 0.6712 0.2388; 0.3305 0.4935 0.4844; 0.3270 0.6713 0.7557; 0.6689 0.0020 0.9976; 0.8427 0.4136 0.2506; 0.6697 0.6732 0.2513", "N": "0.9979 0.0037 0.1849; 0.1592 0.2465 0.1834; 0.9947 0.1638 0.4369; 0.1359 0.4077 0.4280; 0.9978 0.0046 0.6858; 0.1636 0.2457 0.6875; 0.9985 0.1655 0.9350; 0.1668 0.4121 0.9397; 0.0225 0.5145 0.1775; 0.1488 0.7673 0.1835; 0.9965 0.6634 0.4377; 0.1449 0.9139 0.4291; 0.0033 0.5008 0.6936; 0.1438 0.7630 0.6833; 0.0039 0.6657 0.9336; 0.1649 0.9178 0.9405; 0.3312 0.0048 0.1943; 0.5049 0.2392 0.1896; 0.3292 0.1918 0.4274; 0.5283 0.4072 0.4357; 0.3272 0.9952 0.7048; 0.4961 0.2214 0.6748; 0.3330 0.1674 0.9414; 0.4962 0.4170 0.9595; 0.3352 0.4745 0.2018; 0.5026 0.7753 0.1758; 0.3326 0.6886 0.4550; 0.5185 0.9116 0.4367; 0.3186 0.4887 0.6901; 0.5170 0.7588 0.6912; 0.3284 0.6613 0.9734; 0.4826 0.9102 0.9320; 0.6721 0.9994 0.2069; 0.8322 0.2316 0.1780; 0.6727 0.1629 0.4415; 0.8341 0.4148 0.4609; 0.6716 0.9976 0.6927; 0.8332 0.2509 0.6916; 0.6632 0.1877 0.9256; 0.8378 0.4200 0.9420; 0.6557 0.4930 0.1787; 0.8511 0.7614 0.1794; 0.6691 0.6646 0.4606; 0.8350 0.9123 0.4419; 0.6829 0.5084 0.6947; 0.8366 0.7515 0.6908; 0.6687 0.6690 0.9416; 0.8524 0.9093 0.9291"}}, "run_times": ["one phase's search with PET-MAD, and its r²SCAN+rVV10 relaxations in our DFT code (96 atoms): 242 s on 4 vCPUs (AMD EPYC).", "one phase's search with PET-MAD, and its r²SCAN+rVV10 relaxations in our DFT code (96 atoms): 133 s on 8 vCPUs (AMD EPYC).", "one phase's r²SCAN+rVV10 relaxations in our DFT code as a clamped film, with starts and steps from PET-MAD (96 atoms): 219 s on 8 vCPUs (Intel Xeon).", "r²SCAN+rVV10 relaxations and responses to fields and strains, for 1 phase, in our DFT code (96 atoms): 932 s on 16 vCPUs (Intel Xeon).", "the phases relaxed again in r²SCAN, in our DFT code, with steps from PET-MAD (96 atoms): 216 s on 8 vCPUs (Intel Xeon).", "r²SCAN relaxations and responses to fields and strains, for 1 phase, in our DFT code (96 atoms): 886 s on 16 vCPUs (AMD EPYC 9755).", "the phases relaxed again in PBEsol, in our DFT code, with steps from PET-MAD (96 atoms): 67 s on 8 vCPUs (Intel Xeon).", "PBEsol relaxations and responses to fields and strains, for 1 phase, in our DFT code (96 atoms): 524 s on 16 vCPUs (Intel Xeon).", "the phases relaxed again in LDA, in our DFT code, with steps from PET-MAD (96 atoms): 71 s on 8 vCPUs (AMD EPYC).", "LDA relaxations and responses to fields and strains, for 1 phase, in our DFT code (96 atoms): 796 s on 16 vCPUs (Intel Xeon Platinum 8259CL).", "HSE06 single points in our DFT code, with a search for lower electronic states (96 atoms): 223 s on 16 vCPUs (Intel Xeon)."]}